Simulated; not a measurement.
{"formula": "Fe6Co", "space_group": "C2/m", "property": "orbital make-up of the electronic states", "method": {"name": "r²SCAN, with Löwdin's projections of the states", "program": "our DFT code", "known_error": "In our tests on 61 crystals, our DFT code and VASP agreed within 0.05 eV on a centre and 1 point on a share nine times in ten, but another choice of orbitals often changes a share by 10 to 60% of itself, and typically moves a centre by 0.1 eV, or by 0.3 for an early metal's d and 0.7 for a metal's p."}, "notes": ["Our DFT code projects the states on free atoms' orbitals, made orthogonal by Löwdin's method, and our own script averages over energy, so counts and shares are approximate.", "A shell's centre is the mean energy of the middle 80% of its filled states, over all its element's atoms, and its marks are the means around their 10% and 90% points. Its count includes its share of the bonds, so a formally empty shell has one too.", "Energies are from the Fermi level, and states are counted down to −12 eV. A shell may have gaps between its marks, so its centre is a mean and needn't be a level. Weight in a distant band can pull a mark far out, and the centre too.", "Densities of states are of both spins, and are converged to about 5%, except beside narrow peaks and in dips. Those at the Fermi level are averaged over about 0.1 eV, so beside a steep edge they take in its tail.", "The rest of the states lies in shells that aren't named, such as most elements' outer s, or in no orbital, as between the atoms. Most metals' empty p shells aren't projected on, so their neighbours' counts and shares take in part of that weight.", "The remaining notes are on the crystal's structure and ground state.", "r²SCAN puts the magnetic metals Cr, Fe and Co too low in energy beside many of their compounds, so one that has been made can seem unstable, most of all where that element is among its competing phases.", "r²SCAN can give a metal moments that are too large, or that the real one lacks, and can choose the wrong order."], "values": {"filled_shells": {"Fe 3d": {"electrons_per_atom": 6.8, "centre_eV": -2.42, "lower_mark_eV": -4.5, "upper_mark_eV": -0.8}, "Co 3d": {"electrons_per_atom": 7.8, "centre_eV": -2.52, "lower_mark_eV": -4.6, "upper_mark_eV": -1.1}}, "states_at_the_fermi_level_per_eV_per_atom": 0.55, "mean_states_per_eV_per_atom_in_ranges_from_the_fermi_level": {"−1.5 to 0 eV": 1.35, "−0.3 to 0 eV": 0.64, "0 to 0.3 eV": 0.42, "0 to 1.5 eV": 0.5}, "shares_at_the_fermi_level_percent": {"Fe 3d": 83, "Co 3d": 5, "the rest": 13}, "states_at_the_fermi_level_per_eV_per_atom_of_its_element": {"Fe 3d": 0.53, "Co 3d": 0.17}}, "structure": {"cell": {"a": 9.049, "b": 2.841, "c": 6.37, "beta": 97.97}, "sites": [["Fe", "4i", 0.1433, 0, 0.4308], ["Fe", "4i", 0.2898, 0, 0.8591], ["Fe", "4i", 0.429, 0, 0.282], ["Co", "2a", 0, 0, 0]], "relaxed_in": "r²SCAN", "starting_structure": "a calculated one from the Alexandria database"}, "ground_state": {"method": "r²SCAN", "program": "our DFT code", "energy_above_hull_meV_per_atom": 1, "magnetic_order": "ferromagnetic"}, "notes_on_the_results": {"notes": ["Within 1.5 eV of the Fermi level the density of states, per eV and atom and averaged over about 0.1 eV, is highest (2.05) at the lower end of that range. Within 1.5 eV of the Fermi level it is lowest (0.33) at +0.40 eV."]}, "run_times": {"this_property": ["Our DFT code, r²SCAN single point with density of states (7 atoms, 1,014 k-points, 6,336-point k-mesh for the density of states, spin-polarised): 2.1 min on 16 vCPUs (AMD EPYC)."]}}